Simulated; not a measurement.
{"formula": "Ga2(SeO4)3", "space_group": "R-3", "property": "band gap", "method": {"name": "HSE06, without phonons or spin–orbit coupling, but for the values that name the coupling", "program": "dft"}, "notes": ["HSE06's band edges were sought on its k-mesh, at points where the ground state's bands lie at or near their edges, and where its own levels pointed to a narrower gap. So a place that symmetry doesn't fix is usually taken from those bands, and is only rough.", "Coordinates of k are in the reciprocal axes of the conventional cell."], "values": {"band_gap_eV": 4.92, "gap_type": "indirect, but nearly direct", "valence_top_at": "near k = (0.09, −0.07, 0.61)", "conduction_bottom_at": "Γ", "least_direct_gap_eV": 4.93, "least_direct_gap_at": "Γ", "band_gap_with_spin_orbit_eV": 4.92}, "structure": {"cell": {"a": 8.386, "c": 22.788}, "sites": [["Ga", "6c", 0, 0, 0.1428], ["Ga", "6c", 0, 0, 0.3496], ["Se", "18f", 0.0022, 0.2894, 0.7489], ["O", "18f", 0.0151, 0.8088, 0.1874], ["O", "18f", 0.045, 0.1994, 0.0879], ["O", "18f", 0.0965, 0.221, 0.3985], ["O", "18f", 0.0994, 0.2216, 0.6995]], "relaxed_in": "r²SCAN", "starting_structure": "a calculated one from the Materials Cloud three-dimensional crystals database, as copied in the data set Massive Atomic Diversity"}, "ground_state": {"method": "r²SCAN", "program": "dft", "energy_above_hull_meV_per_atom": 0, "band_gap_eV": 3.63, "magnetic_order": "none"}, "notes_on_the_results": {"notes": ["At their nearest, the two edges' k-points lie 0.18 Å⁻¹ apart.", "Spin–orbit coupling doesn't change the gap in r²SCAN on this structure, and so is taken not to change HSE06's."], "on_the_method": {"known_error": "In our tests on crystals other than halides to which it gave 4 to 6 eV, HSE06 missed 14 measured band gaps by 0.4 eV on average, nearly always too narrow, and 28 edges of absorption by as much, either way."}}, "run_times": {"this_property": ["HSE06 single point with band energies (34 atoms, 16 k-points, bands at 3 k-points): 43 s on 16 vCPUs (AMD EPYC).", "r²SCAN+SOC single point with band energies (34 atoms, 25 k-points, with a search for the band edges over many further k-points): 23 s on 16 vCPUs (AMD EPYC).", "Together these used 18 vCPU-minutes.", "Of these, the runs added for a study of the band edges with spin–orbit coupling (methods run: r²SCAN+SOC) used 6.1 vCPU-minutes.", "A calculation may also rest on runs that weren't added for it."]}}